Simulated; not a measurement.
{"material": "amorphous SiO₂/largely crystalline HfO₂ with an oxide layer of 75% Zr and 25% Pr", "family": "dipole layers between amorphous silica and largely crystalline hafnia", "design": {"dopant": "Pr", "codopant": "Zr", "share": 75}, "added_cations_1e14_per_cm2": {"Pr": 1.81, "Zr": 5.44}, "method": "Learned potentials made this structure. NEP89 quenched the two films, and PET-MAD relaxed them, and then, with every mass set to 25 u, melted the middle of the stack at 5000 K, held it at 3200 K for 4.5 ps, cooled it to 1400 K in 9 ps and then to 100 K, and relaxed it. r²SCAN in our DFT code at 500 eV (PAW, Γ point, dipole correction) then relaxed it for up to 12 steps, towards 0.12 eV/Å. Atoms tagged 0 stayed where the potentials put them, and those tagged 2 moved as one body. The undoped stacks' and crystalline oxides' values were calculated beforehand in our DFT code, with the same PAW files. A threshold shift is the vacuum step of a blank, which is the same stack with a layer of HfO₂, less this stack's. The learned potential is poor for open 4f shells, so it melted La in place of Pr, and only the DFT relaxation tells the two apart. There Pr is trivalent, with its 4f electrons held in the core, so their levels are left out of the gap.", "check_against_measurements": "This method missed its check: for six elements, differences between mean shifts were 0.32 V off, where 0.25 was allowed and predicting no change gives 0.44. That supports a large change's direction, and not its size. The other quantities are unchecked. No measured shift was compared for Pr. No measured shift was compared for Zr.", "limits": "There is no silicon channel, gate metal or fixed charge, and the layer was put at the interface by hand. The potentials have no explicit long-range electrostatics. PET-MAD's energies favour large dipoles more than r²SCAN's do, so it probably exaggerates differences between layers. The slab's free faces can set its gap. The melt's height is fixed by an assumed volume for each oxide, which the added thickness mostly repeats.", "note": "This is one small glass. Its step scatters from glass to glass by 0.6 to 1.2 V, depending on the layer, so only the mean of many is a prediction. A state's shares are as our DFT code divides it among the atoms, and another division would give other shares.", "caution": "Some of these results are doubtful; see the notes after them.", "zero_of_the_shifts": "The blank only adds HfO₂ to HfO₂, which should shift nothing, yet its vacuum step lies 0.26 ± 0.05 V from that of the stack with no layer, for an unknown cause. So the zero of these shifts is unsure by about that much, and those from the blank were mostly more negative than the measured ones.", "threshold_shift_of_all_cells_V": {"mean": -0.261, "standard_error": 0.068, "cells": 128, "mean_from_the_stack_with_no_layer": 0.004}, "r2SCAN": {"vacuum_step_hafnia_less_silica_eV": -1.569, "slab_gap_eV": 4.129, "highest_filled_state_shares": {"O": 0.94, "Si": 0.0, "Hf": 0.03, "Zr": 0.01, "Pr": 0.01}, "lowest_empty_state_shares": {"O": 0.45, "Si": 0.0, "Hf": 0.35, "Zr": 0.05, "Pr": 0.15}, "threshold_shift_V": -0.075, "largest_force_left_eV_per_angstrom": 0.093, "dopants": {"Pr": {"effective_coordination_number": 5.76, "oxygen_bond_angstrom": 2.419, "share_of_its_oxygens_on_Si": 0.08, "share_of_its_oxygens_on_Hf": 0.83}, "Zr": {"effective_coordination_number": 5.19, "oxygen_bond_angstrom": 2.079, "share_of_its_oxygens_on_Si": 0.36, "share_of_its_oxygens_on_Hf": 0.64}}, "Si_O_Si_bridges": 42, "oxygens_on_one_Si": 12, "O_O_bonds": 0}, "structure_from_the_learned_potentials": {"cell_angstrom": [10.5, 10.5, 29.0], "elements": "O O O O O O Si Si Si O O O Si O Si Si Si Si O O O O O Si O O O Si O O Si O O O Si O O O Si O O Si O O O O O Si Si O Si O O O O O Si O O Si O Si O Si Si Si O O Si O O O O Hf Hf O Hf Hf O O Hf O O O Hf O O O O O O O Hf O Hf O O O O O Hf Hf O O O Hf Hf Hf O Hf O Hf O O O Hf O Hf O O O O O Hf O O O O O Hf O O Hf O Hf O O O Hf O O Hf Hf O O O O O Zr Zr O Pr O O Zr Zr O O O Zr O O Pr O Zr O O", "tags": "11001100000011010001100001110101101101101100000100001011100001010101011112222112122221212122212121222122211211112112121221211112221211111111221211111111111111111111111", "positions_angstrom": [[3.454, 4.837, 10.453], [3.238, 4.33, 13.044], [2.245, 6.961, 5.933], [9.739, 0.756, 5.146], [10.329, 1.587, 10.356], [6.75, 10.162, 10.379], [4.377, 3.445, 6.714], [8.325, 4.834, 6.494], [2.793, 5.748, 6.861], [3.972, 4.904, 6.082], [1.731, 2.239, 8.784], [9.006, 8.667, 5.474], [3.246, 7.756, 12.183], [9.953, 7.774, 13.679], [6.05, 4.673, 8.722], [7.533, 0.12, 11.735], [5.438, 9.182, 6.55], [8.047, 7.608, 6.271], [8.058, 1.578, 6.917], [2.096, 2.662, 11.316], [3.703, 7.422, 10.68], [2.16, 9.079, 7.683], [0.265, 2.458, 6.722], [9.608, 6.411, 8.505], [4.755, 3.789, 8.274], [6.758, 3.784, 9.916], [7.35, 6.49, 13.544], [0.036, 0.075, 10.901], [3.973, 8.956, 5.875], [1.643, 7.6, 12.323], [6.451, 1.424, 6.794], [8.701, 3.945, 11.582], [3.72, 9.266, 12.677], [10.213, 9.863, 7.353], [9.818, 4.964, 11.076], [0.371, 4.165, 10.119], [1.187, 9.284, 5.276], [5.557, 6.058, 9.378], [3.437, 3.675, 11.603], [9.506, 5.06, 7.607], [9.31, 6.139, 10.073], [0.644, 6.733, 13.292], [5.422, 9.258, 8.193], [1.712, 4.614, 7.333], [3.032, 2.526, 6.6], [6.487, 8.022, 6.144], [5.645, 2.652, 6.082], [3.96, 6.194, 9.659], [9.346, 2.083, 6.056], [3.34, 6.514, 8.173], [2.411, 8.58, 6.147], [6.914, 4.845, 7.341], [7.298, 1.758, 11.805], [8.411, 7.38, 7.88], [0.468, 9.505, 9.786], [9.142, 10.243, 11.626], [0.971, 2.686, 10.131], [0.404, 7.352, 8.276], [8.251, 6.157, 5.557], [1.647, 2.975, 7.355], [6.047, 0.08, 5.991], [6.731, 5.035, 13.901], [5.942, 1.275, 8.327], [7.186, 3.362, 11.442], [10.173, 9.781, 5.732], [5.546, 10.479, 9.29], [8.738, 3.546, 5.573], [4.198, 0.159, 10.164], [0.667, 8.96, 8.297], [7.682, 4.019, 14.748], [5.498, 5.379, 14.984], [1.263, 0.106, 11.956], [5.626, 4.211, 20.235], [2.041, 4.6, 22.322], [9.038, 4.594, 22.328], [0.289, 0.458, 22.03], [0.295, 7.183, 23.423], [7.36, 8.436, 19.737], [4.028, 0.954, 17.76], [7.292, 5.709, 22.043], [8.411, 0.904, 18.483], [7.292, 0.46, 22.037], [5.544, 6.04, 23.854], [0.274, 3.18, 21.839], [3.791, 1.93, 23.423], [0.053, 1.166, 18.257], [2.039, 0.79, 23.84], [2.239, 8.738, 15.342], [5.538, 3.228, 23.807], [1.631, 4.505, 20.239], [2.05, 8.483, 23.786], [3.808, 8.432, 21.835], [0.286, 1.932, 23.422], [4.604, 10.477, 15.387], [3.799, 7.186, 23.422], [10.209, 1.828, 14.9], [9.045, 8.481, 23.8], [7.528, 9.404, 17.944], [2.045, 6.044, 23.846], [2.033, 3.23, 23.789], [5.545, 9.845, 22.318], [0.332, 2.548, 16.555], [9.041, 0.785, 23.848], [3.794, 0.46, 22.028], [5.549, 8.482, 23.798], [7.433, 3.73, 19.58], [5.572, 10.116, 17.118], [5.544, 4.594, 22.331], [8.664, 9.95, 20.096], [1.975, 0.104, 18.334], [3.493, 8.981, 17.819], [6.007, 6.431, 16.844], [5.536, 0.785, 23.846], [2.123, 1.746, 19.59], [2.261, 3.543, 15.788], [7.288, 1.932, 23.43], [0.276, 6.55, 17.294], [9.04, 9.844, 22.321], [2.406, 9.624, 20.106], [9.048, 6.038, 23.852], [3.799, 3.181, 21.842], [0.361, 4.002, 18.164], [3.796, 5.707, 22.038], [2.04, 7.557, 17.064], [6.912, 0.949, 16.647], [6.792, 4.633, 17.691], [2.873, 1.182, 13.835], [9.032, 3.228, 23.806], [7.287, 3.178, 21.845], [2.043, 9.849, 22.315], [8.911, 7.258, 19.126], [0.291, 5.706, 22.037], [3.808, 8.202, 19.692], [8.791, 2.605, 17.214], [3.487, 1.741, 15.649], [9.194, 4.734, 20.17], [2.287, 6.928, 19.046], [3.741, 6.583, 16.31], [3.218, 5.098, 14.826], [5.673, 7.309, 18.685], [0.289, 8.431, 21.837], [7.297, 7.185, 23.429], [0.401, 2.765, 19.795], [7.298, 8.43, 21.84], [5.784, 8.348, 15.899], [5.023, 2.933, 15.84], [7.206, 9.692, 13.062], [9.165, 9.293, 15.62], [9.326, 8.073, 17.259], [6.982, 3.042, 16.312], [0.058, 5.533, 12.38], [4.431, 2.121, 19.835], [1.728, 0.987, 16.427], [4.468, 2.447, 11.651], [8.049, 8.215, 14.269], [4.089, 8.584, 14.734], [6.653, 1.961, 18.968], [8.934, 2.216, 19.945], [1.475, 6.124, 14.564], [3.284, 0.768, 11.871], [0.716, 9.072, 17.657], [3.923, 6.948, 13.438], [0.61, 10.386, 14.375], [6.315, 4.232, 12.533], [0.341, 5.758, 19.264], [7.882, 6.995, 16.245], [5.487, 9.536, 20.098]]}, "structure_after_r2SCAN": {"cell_angstrom": [10.5, 10.5, 29.0], "elements": "O O O O O O Si Si Si O O O Si O Si Si Si Si O O O O O Si O O O Si O O Si O O O Si O O O Si O O Si O O O O O Si Si O Si O O O O O Si O O Si O Si O Si Si Si O O Si O O O O Hf Hf O Hf Hf O O Hf O O O Hf O O O O O O O Hf O Hf O O O O O Hf Hf O O O Hf Hf Hf O Hf O Hf O O O Hf O Hf O O O O O Hf O O O O O Hf O O Hf O Hf O O O Hf O O Hf Hf O O O O O Zr Zr O Pr O O Zr Zr O O O Zr O O Pr O Zr O O", "tags": "11001100000011010001100001110101101101101100000100001011100001010101011112222112122221212122212121222122211211112112121221211112221211111111221211111111111111111111111", "positions_angstrom": [[3.392, 4.987, 10.389], [3.324, 4.514, 12.951], [2.245, 6.961, 5.933], [9.739, 0.756, 5.146], [10.27, 1.67, 10.283], [6.71, 10.255, 10.357], [4.377, 3.445, 6.714], [8.325, 4.834, 6.494], [2.793, 5.748, 6.861], [3.972, 4.904, 6.082], [1.731, 2.239, 8.784], [9.006, 8.667, 5.474], [3.359, 7.936, 12.02], [10.17, 8.009, 13.563], [6.05, 4.673, 8.722], [7.474, 0.266, 11.692], [5.438, 9.182, 6.55], [8.047, 7.608, 6.271], [8.058, 1.578, 6.917], [2.044, 2.825, 11.277], [3.861, 7.593, 10.542], [2.16, 9.079, 7.683], [0.265, 2.458, 6.722], [9.608, 6.411, 8.505], [4.755, 3.789, 8.274], [6.848, 3.806, 9.849], [7.603, 6.743, 13.136], [-0.024, 0.158, 10.839], [3.973, 8.956, 5.875], [1.776, 7.678, 12.107], [6.451, 1.424, 6.794], [8.761, 4.046, 11.602], [3.776, 9.49, 12.424], [10.213, 9.863, 7.353], [9.872, 5.078, 11.094], [0.352, 4.26, 10.063], [1.187, 9.284, 5.276], [5.595, 6.067, 9.365], [3.408, 3.829, 11.52], [9.506, 5.06, 7.607], [9.308, 6.218, 10.083], [0.815, 6.914, 13.194], [5.422, 9.258, 8.193], [1.712, 4.614, 7.333], [3.032, 2.526, 6.6], [6.487, 8.022, 6.144], [5.645, 2.652, 6.082], [4.012, 6.286, 9.619], [9.346, 2.083, 6.056], [3.34, 6.514, 8.173], [2.411, 8.58, 6.147], [6.914, 4.845, 7.341], [7.284, 1.896, 11.786], [8.411, 7.38, 7.88], [0.391, 9.536, 9.769], [9.091, 10.342, 11.625], [0.925, 2.773, 10.089], [0.404, 7.352, 8.276], [8.251, 6.157, 5.557], [1.647, 2.975, 7.355], [6.047, 0.08, 5.991], [6.911, 5.376, 13.619], [5.942, 1.275, 8.327], [7.244, 3.492, 11.395], [10.173, 9.781, 5.732], [5.521, 10.499, 9.252], [8.738, 3.546, 5.573], [4.133, 0.237, 10.018], [0.667, 8.96, 8.297], [7.827, 4.342, 14.473], [5.763, 5.86, 14.731], [1.234, 0.236, 11.85], [5.654, 4.752, 19.835], [2.1, 5.193, 21.906], [9.097, 5.187, 21.912], [0.348, 1.052, 21.614], [0.353, 7.776, 23.007], [7.416, 8.989, 19.356], [4.059, 1.469, 17.393], [7.351, 6.302, 21.627], [8.481, 1.447, 18.127], [7.351, 1.053, 21.621], [5.602, 6.633, 23.438], [0.332, 3.773, 21.423], [3.849, 2.524, 23.007], [0.092, 1.648, 17.887], [2.098, 1.384, 23.424], [2.409, 9.112, 14.992], [5.596, 3.821, 23.391], [1.701, 5.034, 19.83], [2.108, 9.076, 23.37], [3.867, 9.026, 21.418], [0.344, 2.525, 23.006], [4.694, 10.913, 15.086], [3.858, 7.778, 23.006], [10.28, 2.272, 14.539], [9.104, 9.074, 23.384], [7.627, 9.942, 17.566], [2.104, 6.637, 23.43], [2.091, 3.823, 23.373], [5.603, 10.438, 21.902], [0.39, 3.03, 16.152], [9.1, 1.378, 23.432], [3.852, 1.053, 21.612], [5.608, 9.075, 23.382], [7.484, 4.264, 19.226], [5.63, 10.57, 16.832], [5.602, 5.188, 21.915], [8.738, 10.503, 19.722], [2.025, 0.589, 17.964], [3.566, 9.469, 17.445], [6.095, 6.906, 16.577], [5.594, 1.378, 23.43], [2.182, 2.262, 19.191], [2.287, 3.914, 15.565], [7.347, 2.524, 23.014], [0.326, 7.049, 16.951], [9.099, 10.438, 21.905], [2.447, 10.146, 19.724], [9.106, 6.631, 23.436], [3.857, 3.774, 21.426], [0.378, 4.504, 17.795], [3.855, 6.3, 21.622], [2.134, 7.947, 16.664], [6.866, 1.473, 16.27], [6.868, 5.143, 17.373], [2.896, 1.445, 13.599], [9.09, 3.822, 23.39], [7.345, 3.771, 21.429], [2.101, 10.442, 21.898], [8.956, 7.812, 18.774], [0.349, 6.299, 21.621], [3.856, 8.71, 19.307], [8.809, 3.099, 16.84], [3.533, 2.152, 15.35], [9.227, 5.295, 19.778], [2.344, 7.447, 18.693], [3.926, 6.935, 16.144], [3.524, 5.362, 14.691], [5.762, 7.849, 18.421], [0.347, 9.024, 21.421], [7.355, 7.778, 23.013], [0.472, 3.281, 19.406], [7.357, 9.023, 21.424], [5.874, 8.803, 15.69], [4.901, 3.613, 15.446], [7.056, 9.877, 12.997], [9.229, 9.746, 15.251], [9.422, 8.603, 16.924], [6.971, 3.508, 16.025], [0.162, 5.664, 12.368], [4.488, 2.618, 19.472], [1.766, 1.411, 16.068], [4.445, 2.609, 11.458], [8.22, 8.462, 13.976], [4.275, 9.008, 14.433], [6.696, 2.525, 18.556], [8.994, 2.755, 19.572], [1.694, 6.434, 14.486], [3.258, 0.944, 11.676], [0.818, 9.536, 17.213], [4.081, 7.215, 13.291], [0.684, 10.734, 14.206], [6.342, 4.462, 12.375], [0.388, 6.267, 18.887], [7.996, 7.464, 15.884], [5.535, 10.177, 19.653]]}, "notes_on_the_results": {"known_limit": "Where our DFT code holds a lanthanide's 4f shell in the core, it uses pslibrary's PAW files with an added f projector. That projector was set by agreement with VASP, so a repeat in VASP isn't wholly independent. "}, "run_times": ["melt and quench of 2 cells with the learned potential PET-MAD, 64 runs (167 atoms): 2,138 to 7,939 s each on 4 vCPUs (AMD EPYC, Intel Xeon).", "r²SCAN relaxation in our DFT code, 128 runs (167 atoms): 136 to 1,283 s each on 16 vCPUs (AMD EPYC, Intel Xeon).", "HSE06 single point in our DFT code, 4 runs (167 atoms): 531 to 1,352 s each on 16 vCPUs (AMD EPYC, Intel Xeon)."]}